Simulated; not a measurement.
{"formula": "CsPbBr3", "space_group": "Pnma", "property": "the elastic constants, and the bulk, shear and Young's moduli", "method": {"name": "small strains, starting from the crystal as relaxed in rVV10", "program": "VASP 6.6.1", "run_in": "rVV10", "as_run": ["VASP strained the relaxed crystal, in rVV10."], "by_quantity": ["bulk modulus: rVV10, Hill's mean"], "in_general": "The cell is strained slightly along each independent direction, its atoms are relaxed, and the elastic constants are read from the stresses, in the ground state's own method and magnetic order. The moduli are Hill's means for a dense polycrystal at 0 K. They say how a perfect crystal gives at first, and nothing of when it yields or breaks. Our DFT code, VASP or ABINIT gives the forces and stresses, and our own scripts fit the constants to them. Outside our DFT code they also relax the atoms, and they correct VASP's stress for its cutoff."}, "notes": ["VASP strained the relaxed crystal, in rVV10."], "caution": "Some of these results are doubtful; see the notes after them.", "values": {"bulk_modulus_in_GPa": 18, "shear_modulus_in_GPa": 6, "Young's_modulus_in_GPa": 17}, "structure": {"cell": {"a": 8.614, "b": 11.844, "c": 7.803}, "sites": [["Cs", "4c", 0.0853, 0.25, 0.4661], ["Pb", "4a", 0, 0, 0], ["Br", "4c", 0.4933, 0.25, 0.5805], ["Br", "8d", 0.1895, 0.5406, 0.6768]], "relaxed_in": "rVV10", "starting_structure": "a measured one from the Crystallography Open Database"}, "notes_on_the_results": {"notes": ["Elastic constants in GPa (atoms relaxed under strains of about 1%, x along a and y in the plane of a and b): C₁₁ = 32.7, C₁₂ = 14.2, C₁₃ = 17.3, C₂₂ = 37.9, C₂₃ = 14.1, C₃₃ = 15.7, C₄₄ = 5.8, C₅₅ = 11.3, C₆₆ = 7.6.", "A polycrystal, by Hill's mean: bulk modulus 17.6 GPa, shear modulus 6.4 GPa, Young's modulus 17.2 GPa, Poisson's ratio 0.34. The crystal is so anisotropic that the mean is only a rough guide, since Reuss's and Voigt's bounds put the shear modulus between 5.2 and 7.6 GPa."]}, "run_times": {"this_calculation": ["The learned potential PET-OMat, finite-difference Hessian to precondition DFT's relaxation, 7 runs (20 atoms): 9 to 11 s each on 4 vCPUs (AMD EPYC), summing to 75 s.", "VASP, rVV10 relaxation in a fixed cell for the elastic constants, 7 runs (20 atoms, 24 k-points): from 3.5 min (2 steps) to 6.8 min (3 steps) on 32 vCPUs, summing to 42 min.", "Together these used 22 vCPU-hours."]}}